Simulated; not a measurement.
{"formula": "Rb3Pb2NpTe6", "space_group": "C2/m", "property": "Bader charges", "method": {"name": "r²SCAN+rVV10, with Bader's analysis of the density", "program": "our DFT code", "known_error": "In our tests on over 100 crystals, our DFT code's and VASP's mean charges of an element differed by 0.01 e in the median, and by about 0.3 e at most, in perchlorates, where our DFT code's match a calculation with all the electrons."}, "notes": ["A Bader charge is not an oxidation state: in a salt it's usually smaller, and in an alloy it also counts how the atoms share the space.", "Our own script averages the atoms' charges, and gives any maximum of the density on a bond between two like atoms of a non-metal or metalloid to those atoms.", "Electrons between the atoms, as in an electride, count as an atom's unless the density has a maximum there.", "The values leave out spin–orbit coupling.", "The remaining notes are on the crystal's structure and ground state.", "A partly filled 5f shell has several states in r²SCAN, and a calculation can end in one that is up to 0.1 eV per atom above the lowest, with another gap and another ranking of the magnetic orders. In our tests, r²SCAN's volumes for metals with moments on uranium, plutonium or americium ran from 6% too small to 15% too large.", "The ground state's moments on neptunium are the spins alone, without the orbital moments that spin–orbit coupling brings. The real moments on neptunium, and their order, may be quite different, and in many such metals they vanish.", "r²SCAN+rVV10 can give a metal moments that are too large, or that the real one lacks, and can choose the wrong order."], "caution": "The crystal's structure or ground state is in some doubt; see the notes after the results.", "structure": {"cell": {"a": 7.976, "b": 13.807, "c": 8.823, "beta": 107.47}, "sites": [["Rb", "2a", 0, 0, 0], ["Rb", "4g", 0, 0.326, 0], ["Pb", "4h", 0, 0.1653, 0.5], ["Np", "2d", 0, 0.5, 0.5], ["Te", "4i", 0.253, 0, 0.7067], ["Te", "8j", 0.226, 0.3413, 0.7033]], "relaxed_in": "r²SCAN+rVV10", "starting_structure": "a calculated one from the Alexandria database"}, "values": {"mean_charges_e": {"Rb": 0.77, "Pb": 0.79, "Np": 1.72, "Te": -0.94}, "mean_basin_volumes_Å3": {"Rb": 30.3, "Pb": 27.5, "Np": 22.4, "Te": 49.1}}, "ground_state": {"method": "r²SCAN+rVV10", "program": "our DFT code", "energy_above_hull_meV_per_atom": 41, "magnetic_order": "antiferromagnetic", "kind_of_order_is_decided_in_this_method": false}, "notes_on_the_results": {"notes": ["The remaining notes are on the crystal's structure and ground state.", "The magnetic order is undecided, since the orders that were compared may have ended in different structures or states.", "The ground state's Fermi level lies about 0.4 eV below a gap of about 0.7 eV, with 2 holes between them for every 24 atoms. DFT can miss strong correlation in the 5f bands of neptunium, so the real states at the Fermi level may be quite different."]}, "run_times": {"this_property": ["Our DFT code, r²SCAN+rVV10 single point with Bader charges (24 atoms, 96 k-points, spin-polarised): 99 s on 16 vCPUs (AMD EPYC)."]}}